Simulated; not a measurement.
{"formula": "Ti2GaN", "space_group": "P6_3/mmc", "property": "electron–phonon coupling and superconductivity", "method": {"name": "Harmonic phonons and their coupling to the electrons by linear response in r²SCAN, without spin–orbit coupling, and then the isotropic Eliashberg equations, with an assumed μ* of 0.13, the conventional value (arXiv:cond-mat/9604124), which we take at the phonons' root mean square energy", "program": "dft", "known_error": "In our tests on 39 superconductors it gave 0.3 to 5.5 times the measured transition temperature, and typically 1.3 times, on 20 its λ was typically 1.5 times the value inferred from experiment, and a few metals that hardly superconduct, or don't, got transitions of up to 12 K."}, "notes": ["The mesh of phonons stands for a supercell 12 Å wide. The electrons' smearing of 0.4 eV, with which the phonons were calculated, can hide a weak charge-density wave.", "A transition temperature of zero means that none was found down to 0.1 K."], "structure": {"cell": {"a": 2.998, "c": 13.253}, "sites": [["Ti", "4f", "1/3", "2/3", 0.5869], ["Ga", "2c", "1/3", "2/3", 0.25], ["N", "2a", 0, 0, 0]], "relaxed_in": "r²SCAN", "starting_structure": "a calculated one from the Materials Project"}, "values": {"electron_phonon_coupling_lambda": 0.3, "lambda_by_the_element_that_moves": {"Ti": 0.16, "Ga": 0.1, "N": 0.04}, "three_lowest_branches_share_of_lambda_percent": 19, "most_strongly_coupled_share_of_the_zone_that_gives_half_of_lambda_percent": 42, "superconducting_temperature_K": 0.0, "superconducting_temperature_at_other_mu_star_K": {"0.10": 0.12, "0.16": 0}, "superconducting_temperature_anisotropic_K": 0.0, "sommerfeld_coefficient_with_phonon_enhancement_mJ_per_K2_per_mol_of_formula_units": 5.0, "states_of_both_spins_at_fermi_level_per_eV_per_atom": 0.41, "plasma_energy_eV": 3.8, "root_mean_square_fermi_speed_1e6_m_per_s": 0.41, "coupling_weighted_logarithmic_mean_phonon_energy_meV": 28, "coupling_weighted_root_mean_square_phonon_energy_meV": 37, "lambda_times_mean_square_phonon_energy_meV2": 410, "phonon_energy_below_which_half_of_lambda_lies_meV": 31, "highest_phonon_energy_meV": 76}, "ground_state": {"method": "r²SCAN", "program": "dft", "energy_above_hull_meV_per_atom": 0, "magnetic_order": "none"}, "notes_on_the_results": {"notes": ["With an eighth of the points on the mesh for the Fermi surface, λ comes out 4% lower. The full mesh's density of states is within 3% of the converged one. The phonons' own mesh wasn't refined. The phonons were calculated directly at only some of the wavevectors that would double the primitive cell, so an instability there could be missed. They are only interpolated at q = (0, 0, 0.5) and q = (0.5, 0, 0.5) in the reciprocal axes of the cell that is given."]}, "run_times": {"this_property": ["r²SCAN single point, 2 runs (8 atoms): 3 s (128 k-points) and 7 s (1,156 k-points) on 4 vCPUs (AMD EPYC).", "r²SCAN relaxation (8 atoms, 441 k-points, 4 steps): 7 s on 4 vCPUs (AMD EPYC).", "r²SCAN DFPT electron–phonon coupling with its ground state, Boltzmann resistivity and Eliashberg equations (8 atoms, 432 k-points, 16-point q-mesh, 8,192-point fine k- and q-mesh): 31 min on 60 vCPUs (Intel Xeon).", "Together these used 31 vCPU-hours."]}}